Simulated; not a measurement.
{"formula": "Mg3Pd12Te", "space_group": "P4/mmm", "property": "plasma frequency and Fermi velocity", "method": {"name": "r²SCAN", "program": "The DFT code and BoltzTraP2 26.3.1", "known_error": "In our tests on 28 metals, its plasma frequencies missed the measured ones by 13% in the median and were mostly too high, most of all in the magnets Fe and FeSn, at 1.7 and 2.6 times the measured."}, "notes": ["BoltzTraP2 interpolated the bands from 3750 irreducible k-points. The sums over the Fermi surface are at 300 K, without spin–orbit coupling. The plasma frequency is Drude's, unscreened. All electrons are taken to have one mean free path λ, which isn't calculated. Correlations that make electrons heavier are left out."], "structure": {"cell": {"a": 3.961, "c": 15.845}, "sites": [["Mg", "1a", 0, 0, 0], ["Mg", "2g", 0, 0, 0.244], ["Pd", "1c", 0.5, 0.5, 0], ["Pd", "1d", 0.5, 0.5, 0.5], ["Pd", "2h", 0.5, 0.5, 0.2461], ["Pd", "4i", 0, 0.5, 0.1224], ["Pd", "4i", 0, 0.5, 0.3697], ["Te", "1b", 0, 0, 0.5]], "relaxed_in": "r²SCAN", "starting_structure": "a calculated one from the Alexandria database"}, "values": {"plasma_frequency_eV": 3.46, "rms_fermi_velocity_1e5_m_per_s": 2.75, "resistivity_times_mean_free_path_1e-16_ohm_m2": 14.1, "lowest_plasma_frequency_eV": 3.13, "highest_plasma_frequency_eV": 3.62, "resistivity_times_mean_free_path_along_best_axis_1e-16_ohm_m2": 12.6, "resistivity_times_mean_free_path_along_worst_axis_1e-16_ohm_m2": 18.8}, "ground_state": {"method": "r²SCAN", "program": "dft", "energy_above_hull_meV_per_atom": 43, "magnetic_order": "none"}, "notes_on_the_results": {"notes": ["The plasma frequency is 3.62 eV in the ab plane and 3.13 along c, with a root mean square of 3.46. On their own k-mesh, these sums have 0.94 states per eV and atom at the Fermi level.", "The resistivity times λ is 12.6 × 10⁻¹⁶ Ω m² in the ab plane and 18.8 along c, with a harmonic mean of 14.1."]}, "run_times": {"this_property": ["r²SCAN single point with band energies, 18 runs (16 atoms, 196 k-points): from 18 s (bands at 98 k-points) to 86 s (bands at 625 k-points) on 16 vCPUs, summing to 14 min.", "BoltzTraP2, band interpolation and Boltzmann transport, 5 runs (16 atoms): from 3 s (12 bands, 44 irreducible k-points) to 16 s (12 bands, 1,356 irreducible k-points) on 4 vCPUs (AMD EPYC), summing to 34 s.", "BoltzTraP2, band interpolation and Boltzmann transport (16 atoms, 12 bands, 3,750 irreducible k-points): 65 s on 32 vCPUs (AMD EPYC).", "Together these used 4.4 vCPU-hours."]}}